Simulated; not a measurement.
{"formula": "HfTi2Ga", "space_group": "Cmcm", "property": "relaxed structure and formation energy", "method": {"name": "r²SCAN", "program": "dft", "known_error": "On alloys and other crystals with few anions or none in our tests, it missed measured formation enthalpies by 0.05 eV per atom and volumes by 1.5% on average. Its competing phases and elements may have used any of our builds. Put on one zero, their energies agreed within 0.13 meV per atom in nine of ten, but about one magnetic run in fifty ended in another state."}, "notes": ["A learned potential took the relaxation's first steps, and DFT finished it. No distortion of lower symmetry was looked for, except any that an order of spins or orbitals brings, so the crystal may be unstable against one.", "The values with spin–orbit coupling rest on a further run, with no atom moved and the spins started along c. All the others leave it out.", "The hull is built from a list of measured and predicted phases of these elements, in the same method. Most of those were relaxed by a learned potential and then loosely by DFT, which in a few left the potential's cell as it was.", "In our tests the cohesive energies of 22 transition metals missed by 0.4 eV per atom on average, and a compound carries its elements' errors in proportion.", "The states at the Fermi level are averaged over about 0.1 eV.", "A label such as Ti1 counts that element's sites, in the structure's order.", "The formation energy is relative to hcp Hf, ω-Ti (lower in r²SCAN than its usual form) and α-Ga.", "Our list of phases has no other structure of this formula, so none was compared.", "r²SCAN can give a metal moments that are too large, or that the real one lacks, and can choose the wrong order."], "structure": {"cell": {"a": 3.894, "b": 19.482, "c": 3.795}, "sites": [["Hf", "4c", 0, 0.1958, 0.25], ["Ti", "4c", 0, 0.5561, 0.25], ["Ti", "4c", 0, 0.9393, 0.25], ["Ga", "4c", 0, 0.3394, 0.25]], "relaxed_in": "r²SCAN", "before_relaxation": {"source": "a calculated one from the Alexandria database", "space_group": "Cmcm", "cell": {"a": 3.925, "b": 19.294, "c": 3.827}, "sites": [["Hf", "4c", 0, 0.1952, 0.25], ["Ti", "4c", 0, 0.5534, 0.25], ["Ti", "4c", 0, 0.943, 0.25], ["Ga", "4c", 0, 0.34, 0.25]]}}, "values": {"formation_energy_eV_per_atom": -0.333, "energy_above_hull_meV_per_atom": 40, "cohesive_energy_eV_per_atom": 4.98, "band_gap_eV": 0.0, "states_at_fermi_level_per_eV_per_atom": 0.91, "unenhanced_sommerfeld_coefficient_mJ_per_K2_per_mol_of_atoms": 2.14, "density_g_per_cm3": 7.93, "volume_Å3_per_atom": 18.0, "magnetic_order": "antiferromagnetic", "kind_of_order_is_decided_in_this_method": true, "net_moment_μB_per_formula_unit": 0.0, "formation_energy_with_spin_orbit_eV_per_atom": -0.334, "band_gap_with_spin_orbit_eV": 0.0, "states_at_fermi_level_with_spin_orbit_per_eV_per_atom": 0.91, "dimensions_of_bonding": 3, "is_polar": false, "nearest_neighbours_Å": {"Ti–Ti": 2.72, "Ti–Ga": 2.75, "Hf–Ga": 2.8}, "neighbours": {"Hf": "5 Ga at 2.80 Å, 4 Ti (2 at 3.24 and 2 at 3.35 Å) and 8 Hf (4 at 3.44, 2 at 3.80 and 2 at 3.89 Å)", "Ti1": "8 Ti (4 at 2.72, 2 at 2.89 and 2 at 2.99 Å), 2 Ga at 2.78 Å and 2 Hf at 3.35 Å", "Ti2": "8 Ti (4 at 2.72, 2 at 2.99 and 2 at 3.03 Å), 2 Ga at 2.75 Å and 2 Hf at 3.24 Å [distorted cuboctahedron]", "Ga": "4 Ti (2 at 2.75 and 2 at 2.78 Å) and 5 Hf at 2.80 Å"}, "shortest_distances_of_other_pairs_Å": {"Ga–Ga": 3.8}, "lowest_mixture_of_other_formulas": [{"formula": "Hf3Ti2Ga3", "space_group": "P6_3/mcm", "share_of_atoms": 0.667, "formation_energy_eV_per_atom": -0.56, "structure_is_from": "the Materials Project"}, {"formula": "Ti", "share_of_atoms": 0.333}], "energy_above_that_mixture_meV_per_atom": 40}, "run_times": {"relaxation_and_ground_state": ["The learned potential PET-MAD, first guess at the structure, which DFT may not use (8 atoms): 13 s on 4 vCPUs (AMD EPYC).", "r²SCAN single point, 10 runs (8 atoms): from 13 s (60 k-points, spin-polarised) to 53 s (280 k-points, spin-polarised, light settings) on 4 vCPUs (AMD EPYC), summing to 5.2 min.", "r²SCAN single point, 4 runs (spin-polarised): from 20 s to 30 s (both of those: 8 atoms, 640 k-points) on 16 vCPUs (AMD EPYC), summing to 92 s.", "r²SCAN relaxation, 5 runs (8 atoms, 256 k-points, spin-polarised): from 25 s (7 steps) to 48 s (9 steps) on 16 vCPUs (AMD EPYC), summing to 3.0 min.", "r²SCAN single point with band energies (8 atoms, 640 k-points, bands at 283 k-points, spin-polarised): 40 s on 16 vCPUs (AMD EPYC).", "r²SCAN single point with density of states (8 atoms, 160 k-points, 1,280-point k-mesh for the density of states, spin-polarised): 16 s on 16 vCPUs (AMD EPYC).", "r²SCAN+SOC single point with density of states (8 atoms, 160 k-points, 1,280-point k-mesh for the density of states): 4.1 min on 16 vCPUs (Intel Xeon).", "Together these used 2.9 vCPU-hours."]}}